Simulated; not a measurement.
{"formula": "SrCa2SnO", "space_group": "P4/mmm", "property": "optical response and colour of a metal", "method": {"name": "r²SCAN", "program": "dft", "known_error": "In our tests on 21 metals, its reflectance near 633 nm missed the measured one by 4 percentage points in the median, but by 19 to 28 in copper, TiN and AuAl₂, and in an earlier test by 38 in VN."}, "notes": ["The spectrum is that of independent particles, without local fields or spin–orbit coupling. The free electrons' damping isn't calculated, but taken as 0.1 eV. The transitions between bands are smeared by 0.1 eV, and their lifetimes, which would smooth peaks and dips, are left out.", "A reflectance is a flat surface's at normal incidence, and the colour is that of its mirror reflection in daylight. They and ε are means over polarisations. The film is free-standing and has that mean ε, and the sunlight is AM1.5G. The sphere is far smaller than the wavelength, and a value for a range is a mean over photon energy."], "caution": "Some of these results are doubtful; see the notes after them.", "structure": {"cell": {"a": 4.885, "c": 5.039}, "sites": [["Sr", "1a", 0, 0, 0], ["Ca", "2e", 0, 0.5, 0.5], ["Sn", "1c", 0.5, 0.5, 0], ["O", "1b", 0, 0, 0.5]], "relaxed_in": "r²SCAN", "starting_structure": "a calculated one, made by putting other elements into a structure from the Materials Project or the Crystallography Open Database and relaxing it with the learned potential PET-OMat"}, "values": {"unscreened_plasma_energy_of_free_electrons_eV": null, "polarisation_of_plasmon_and_onset": "none, as they are those of the mean ε", "lowest_plasmon_eV": null, "interband_onset_eV": null, "reflectance_percent": {"450 nm": 35, "550 nm": 33, "633 nm": 34, "650 nm": 34}, "permittivity_at_633_nm": {"ε1": 8.6, "ε2": 8.2}, "interband_ε2": {"0.5 eV": 6.7, "0.75 eV": 6.7, "1 eV": 6.8, "1.25 eV": 7.1, "1.5 eV": 7.6, "2 eV": 8.2, "3 eV": 10, "5 eV": 5.5}, "colour_CIELAB": {"L*": 65, "a*": 1, "b*": -2, "C*": 2}, "sunlight_absorbed_by_an_opaque_piece_percent": 65, "daylight_through_a_10_nm_film_percent": 43, "width_of_hyperbolic_range_eV": 0.0, "absorption_of_a_small_sphere_in_water_um2_per_um3": {"400 to 700 nm": 11, "700 to 1350 nm": 4.3}, "mean_interband_ε2_from_800_to_2500_nm": 7.0}, "ground_state": {"method": "r²SCAN", "program": "dft", "energy_above_hull_meV_per_atom": 29, "magnetic_order": "none"}, "notes_on_the_results": {"notes": ["In this method it is a semimetal, whose few free carriers depend on how the Fermi level is smeared. Their plasma energy comes out about 0.3 eV (0.3 across c and 0.2 along c), which is too rough to count as a value, and the plasmon gets none either.", "Up to 8 eV, the mean ε₂ of the transitions between bands has a local peak of 12 at 3.4 eV. It is already over 1 at 0.3 eV, the lowest energy that is looked at, so no onset is given.", "At 633 nm, depending on the polarisation, it reflects 33% across c and 35% along c, a contrast of 3 points by the unrounded values.", "The absorption of a small sphere of it in water has no strong, clear peak between 0.5 and 5 eV, but rises to 85 μm² per μm³ by 5 eV. The sphere's plasmon needs ε₁ near −3.5 and a small ε₂.", "From 3.95 eV to 4.27 eV, ε₁ is negative for one polarisation and positive for another, and that is the widest of several such stretches. But to count as hyperbolic it has to be larger in size than ε₂ in both, and no such range is 0.05 eV wide. Within that stretch it comes nearest at 4.08 eV, where ε is 2.5 + 7.8i across c and −1.4 + 8.5i along c.", "The remaining notes are on the crystal's structure and ground state.", "The ground state's bands, in r²SCAN, touch or overlap only slightly, and that functional can close a real gap."]}, "run_times": {"this_property": ["r²SCAN single point with independent-particle optics (5 atoms, 490 k-points, 245-point k-mesh for the optics, 75 bands, k·p interpolation between the k-points): 33 s on 4 vCPUs (AMD EPYC)."]}}